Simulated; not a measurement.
{"formula": "LuIn2Sn", "space_group": "P4/mmm", "property": "orbital make-up of the electronic states", "method": {"name": "r²SCAN, with Löwdin's projections of the states", "program": "our DFT code", "known_error": "In our tests on 61 crystals, our DFT code and VASP agreed within 0.05 eV on a centre and 1 point on a share nine times in ten, but another choice of orbitals often changes a share by 10 to 60% of itself, and typically moves a centre by 0.1 eV, or by 0.3 for an early metal's d and 0.7 for a metal's p."}, "notes": ["Our DFT code projects the states on free atoms' orbitals, made orthogonal by Löwdin's method, and our own script averages over energy, so counts and shares are approximate.", "A shell's centre is the mean energy of the middle 80% of its filled states, over all its element's atoms, and its marks are the means around their 10% and 90% points. Its count includes its share of the bonds, so a formally empty shell has one too.", "Energies are from the Fermi level, and states are counted down to −12 eV, or −17 for Lu 5d, In 5s, In 5p, Sn 5s and Sn 5p. A shell may have gaps between its marks, so its centre is a mean and needn't be a level. Weight in a distant band can pull a mark far out, and the centre too.", "Densities of states are of both spins, and are converged to about 5%, except beside narrow peaks and in dips. Those at the Fermi level are averaged over about 0.1 eV, so beside a steep edge they take in its tail.", "The rest of the states lies in shells that aren't named, such as most elements' outer s, or in no orbital, as between the atoms. Most metals' empty p shells aren't projected on, so their neighbours' counts and shares take in part of that weight.", "The d shell of Lu is wide enough to take in part of the neighbours' states, so its weight in the filled states and at the Fermi level can be too high.", "r²SCAN puts Lu's filled 4f levels too high, so their centre is too shallow.", "These states are calculated without spin–orbit coupling, which would split In 5p, Lu 4f and Sn 5p.", "The remaining notes are on the crystal's structure and ground state.", "r²SCAN puts grey tin, the reference for Sn, about 0.1 eV per atom too far below white tin, the metal (against the real difference in Mehl et al., arXiv:2010.07168). So a metal's formation energy can be about 0.1 eV too high for each Sn atom, as our fit to measured intermetallics also finds, with a wide scatter. That changes its energy above the hull only where elemental Sn is a competing phase."], "values": {"filled_shells": {"Lu 5d": {"electrons_per_atom": 2.4, "centre_eV": -2.8, "lower_mark_eV": -7.1, "upper_mark_eV": -0.5}, "Lu 4f": {"electrons_per_atom": 14.0, "centre_eV": -5.77, "lower_mark_eV": -5.8, "upper_mark_eV": -5.7}, "In 5s": {"electrons_per_atom": 1.1, "centre_eV": -5.55, "lower_mark_eV": -9.2, "upper_mark_eV": -1.4}, "In 5p": {"electrons_per_atom": 2.0, "centre_eV": -3.67, "lower_mark_eV": -8.5, "upper_mark_eV": -0.7}, "Sn 5s": {"electrons_per_atom": 1.4, "centre_eV": -7.25, "lower_mark_eV": -9.8, "upper_mark_eV": -2.0}, "Sn 5p": {"electrons_per_atom": 2.5, "centre_eV": -3.29, "lower_mark_eV": -7.0, "upper_mark_eV": -1.0}}, "states_at_the_fermi_level_per_eV_per_atom": 0.43, "mean_states_per_eV_per_atom_in_ranges_from_the_fermi_level": {"−1.5 to 0 eV": 0.4, "−0.3 to 0 eV": 0.39, "0 to 0.3 eV": 0.45, "0 to 1.5 eV": 0.49}, "shares_at_the_fermi_level_percent": {"In 5p": 34, "Lu 5d": 29, "Sn 5p": 16, "In 5s": 11, "Sn 5s": 5, "the rest": 5}, "states_at_the_fermi_level_per_eV_per_atom_of_its_element": {"Lu 5d": 0.51, "Lu 4f": 0.002, "In 5s": 0.095, "In 5p": 0.29, "Sn 5s": 0.088, "Sn 5p": 0.27}}, "structure": {"cell": {"a": 4.491, "c": 4.807}, "sites": [["Lu", "1a", 0, 0, 0], ["In", "2e", 0, 0.5, 0.5], ["Sn", "1c", 0.5, 0.5, 0]], "relaxed_in": "r²SCAN", "starting_structure": "a calculated one, made by putting other elements into a structure from the Materials Project or the Crystallography Open Database and relaxing it with the learned potential PET-OMat"}, "ground_state": {"method": "r²SCAN", "program": "our DFT code", "energy_above_hull_meV_per_atom": 26, "magnetic_order": "none"}, "notes_on_the_results": {"notes": ["Within 1.5 eV of the Fermi level the density of states, per eV and atom and averaged over about 0.1 eV, is highest (0.63) at +1.25 eV. Within 1.5 eV of the Fermi level it is lowest (0.36) at −0.35 eV."]}, "run_times": {"this_property": ["Our DFT code, r²SCAN single point with density of states (4 atoms, 8×8×8 k-mesh, 3,150-point k-mesh for the density of states): 55 s on 4 vCPUs (Intel Xeon)."]}}